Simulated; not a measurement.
{"formula": "BC9N2Br2Cl5F2", "space_group": "P-1", "property": "spin–orbit splittings at the band edges", "method": {"name": "r²SCAN with spin–orbit coupling", "program": "dft", "known_error": "In our tests on 11 semiconductors with no atom heavier than tellurium, r²SCAN's split-off energies were typically 5% under the measured ones (in Carrier and Wei, arXiv:cond-mat/0403409), while its gaps are usually too narrow, and its spin splittings have had only one test against measurement (Sakano et al., arXiv:1205.3005)."}, "notes": ["The bands, and so the gap, were made self-consistent with spin–orbit coupling, with no atom moved.", "The crystal has an inversion, which with time reversal keeps every level twofold, so no band's spins are split.", "Coordinates of k are in the reciprocal axes of the conventional cell."], "caution": "The crystal's structure or ground state is in some doubt; see the notes after the results.", "values": {"r²SCAN_gap_without_the_coupling_eV": 1.62, "r²SCAN_gap_with_the_coupling_eV": 1.62, "valence_top_at": "zone-boundary point k = (0.5, 0, −0.5)", "conduction_bottom_at": "zone-boundary point k = (0.5, 0, 0)", "valence_spin_splitting_meV": 0, "valence_spin_splitting_coefficient_α_eV_Å": 0, "conduction_spin_splitting_meV": 0, "conduction_spin_splitting_coefficient_α_eV_Å": 0}, "structure": {"cell": {"a": 8.784, "b": 9.033, "c": 9.602, "alpha": 97.52, "beta": 105.86, "gamma": 107.38}, "sites": [["B", "2i", 0.2339, 0.0172, 0.2896], ["C", "2i", 0.228, 0.7963, 0.0853], ["C", "2i", 0.3391, 0.7478, 0.0255], ["C", "2i", 0.3483, 0.675, 0.4552], ["C", "2i", 0.3777, 0.2478, 0.5249], ["C", "2i", 0.3964, 0.8999, 0.6766], ["C", "2i", 0.4424, 0.8104, 0.5757], ["C", "2i", 0.4623, 0.6388, 0.3935], ["C", "2i", 0.4851, 0.9666, 0.214], ["C", "2i", 0.5008, 0.8551, 0.1046], ["N", "2i", 0.3142, 0.9247, 0.1988], ["N", "2i", 0.3885, 0.1459, 0.4161], ["Br", "2i", 0.1195, 0.5583, 0.3782], ["Br", "2i", 0.3091, 0.1576, 0.9377], ["Cl", "2i", 0.0164, 0.712, 0.0219], ["Cl", "2i", 0.1908, 0.8464, 0.6668], ["Cl", "2i", 0.1961, 0.2347, 0.5579], ["Cl", "2i", 0.2846, 0.586, 0.8868], ["Cl", "2i", 0.42, 0.4869, 0.2489], ["F", "2i", 0.1429, 0.0906, 0.2008], ["F", "2i", 0.1347, 0.9146, 0.3503]], "relaxed_in": "r²SCAN+rVV10", "starting_structure": "a measured one from the Crystallography Open Database"}, "ground_state": {"method": "r²SCAN+rVV10", "program": "dft", "energy_above_hull_meV_per_atom": 133, "magnetic_order": "none"}, "notes_on_the_results": {"notes": ["Without the coupling, neither edge is a threefold level that lies clear of the other bands, so no split-off energy is given.", "The remaining notes are on the crystal's structure and ground state.", "In our tests on crystals of molecules, so narrow a gap in r²SCAN+rVV10 was typically 25 to 40% narrower than HSE06's, which may itself be too narrow."]}, "run_times": {"this_property": ["r²SCAN single point, 2 runs (42 atoms): 19 s (18 k-points) and 34 s (72 k-points) on 16 vCPUs (Intel Xeon).", "r²SCAN single point with band energies, 2 runs (42 atoms, 18 k-points): 34 s (bands at 77 k-points) and 60 s (bands at 59 k-points) on 16 vCPUs (Intel Xeon).", "r²SCAN+SOC single point with band energies (42 atoms, 18 k-points, with a search for the band edges over many further k-points): 48 s on 16 vCPUs (Intel Xeon).", "Together these used 52 vCPU-minutes."]}}